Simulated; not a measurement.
{"material": "amorphous Si₁O₁.₄₅N₀.₃₆ on monolayer WS₂", "family": "amorphous insulators on monolayer channels", "design": {"channel": "WS2", "host": "Si", "guest": null, "share": 0.1, "nitrogen": 0.2}, "what": "one periodic stack of amorphous Si₁O₁.₄₅N₀.₃₆ and monolayer WS₂, with two interfaces", "formula": "W12H8N18O71S24Si47", "method": "A stack is periodic, with one perfect trigonal prismatic sheet of 12 formula units between the two faces of a film of the insulator. The film was melted and quenched alone by the learned potential PET-MAD, with every mass set to 25 u, and four hydrogens on each face, which extra anions balance (two H₂O in an oxide). Restraints kept it within 21 Å, the anions apart, and each hydrogen on an anion near its face. That potential, with D3's dispersion, laid the sheet on the film and set the stack's height. Then r²SCAN+rVV10 relaxed its atoms for up to about eight steps at Γ, and r²SCAN at one other k-point lined up the sheet and the film's middle by the potentials at their atoms. The insulator's edges are medians over 6 cells of the glass alone, which PET-MAD quenched and r²SCAN relaxed. They are from PBE0 with 1/ε∞ of exact exchange, in one snapshot of PET-MAD's zero-point and 300 K vibrations. The sheet is cut from the 2H crystal, as r²SCAN+rVV10 relaxes that. Its edges are the free sheet's in HSE06, each moved as spin–orbit coupling moves r²SCAN's. The code is our DFT code, but for the crystal, the spin–orbit shifts and the glass's ε∞, which are VASP's.", "check_against_measurements": {"summary": "This method failed its check, against 20 barriers for holes by photoemission on MoS₂ and WS₂ of one or more layers. A change of insulator was 1.31 eV off (root mean square), where 0.5 was allowed and predicting no change gives 1.28. The values were 1.0 eV off, and the worst, one each of TiO₂ and ZnO, 2.5 eV. Three changes of channel on silica were 0.95 eV off, against 0.57. Six conduction edges by internal photoemission were from 0.4 eV too low to 1.4 eV too high. These figures are from before hydrogen was tethered to the anions in the melt. The channel's gap, which the barrier for electrons subtracts, is unchecked, as are the density, the permittivity and the bonds.", "properties": {}}, "caveats": ["The barriers rest on the dipoles of the film's faces, which the potential and the assumed amount of hydrogen set, and the standard errors leave that out. The potential feels no long-range field, and nothing keeps a film unpolarised. So a stack's barriers are for the film's middle, between faces whose own can differ by 2 eV. An insulator that is grown on a sheet may meet it quite differently, and its screening of the sheet's gap isn't included.", "A stack has a gap if r²SCAN gives it over 0.3 eV at its one k-point. The others are averaged in, and the mean is unsound if they are the majority.", "By our own rule, a cell is partly crystallised if its cations' strongest Bragg peak is over half a perfect crystal's. Glassy ones have 0.15 to 0.4 of it, and some lie between.", "The hybrid's gaps of these glasses can miss those of real films by about 2 eV either way. Silica's is 9.9 eV against a measured 8.9 (Afanas'ev and Stesmans, 2000).", "The quick quench leaves defects in some films, such as molecules of water, or silicon with under four anions."], "against_photoemission": "This very pair wasn't compared. In the check's SiO₂ on monolayer WS₂, the barrier for holes is 0.97 eV above one group's measured value. In the check's SiO₂ on multilayer WS₂, the insulator's conduction edge over the channel's valence edge is 0.59 eV above one group's measured value, and the barrier for holes is 0.85 eV above one group's measured value. Nitrogen moves the valence edge, and this design may miss by another amount.", "this_stack": {"electron_barrier_ev": 2.849, "hole_barrier_ev": 2.45, "r2scan_gap_at_one_k_point_ev": 0.062}, "mean_of_all_stacks": {"electron_barrier_ev": 2.505, "hole_barrier_ev": 2.801, "percent_with_a_gap": 81.25}, "partly_crystallised": false, "strongest_bragg_peak_of_the_cations": 0.307, "closest_pair_across_without_hydrogen": {"atoms": "S–O", "angstrom": 2.9}, "hydrogens_on_no_anion": 0, "oxygens_with_two_or_more_hydrogens": 1, "silicons_with_under_four_anions": 1, "quench_ps": 13.8, "structure_from_learned_potential": {"lattice_angstrom": [[10.97, 0.0, 0.0], [-5.485, 9.5, 0.0], [0.0, 0.0, 26.913]], "sites_fractional": [["W", 0.1705, 0.6681, 0.0498], ["S", 0.8362, 0.334, 0.992], ["S", 0.838, 0.3366, 0.1081], ["W", 0.3372, 0.0015, 0.0497], ["S", 0.0039, 0.6679, 0.9913], ["S", 0.0037, 0.6688, 0.1074], ["W", 0.1702, 0.1684, 0.0495], ["S", 0.8365, 0.8358, 0.992], ["S", 0.8381, 0.8345, 0.1077], ["W", 0.3371, 0.5019, 0.0499], ["S", 0.0035, 0.1683, 0.9919], ["S", 0.0053, 0.1706, 0.1078], ["W", 0.5042, 0.835, 0.0508], ["S", 0.1712, 0.502, 0.9918], ["S", 0.1711, 0.5026, 0.1079], ["W", 0.5038, 0.3346, 0.0503], ["S", 0.1714, 0.0021, 0.9913], ["S", 0.1692, 0.001, 0.1064], ["W", 0.6702, 0.6682, 0.05], ["S", 0.3377, 0.3348, 0.9922], ["S", 0.3361, 0.3347, 0.1079], ["W", 0.8385, 0.0025, 0.0508], ["S", 0.5041, 0.6691, 0.9922], ["S", 0.5038, 0.668, 0.1082], ["W", 0.6708, 0.1688, 0.0507], ["S", 0.3388, 0.8355, 0.9921], ["S", 0.3365, 0.8353, 0.1081], ["W", 0.8373, 0.5018, 0.0496], ["S", 0.5046, 0.1681, 0.9922], ["S", 0.5027, 0.1677, 0.1083], ["W", 0.0039, 0.8346, 0.0491], ["S", 0.6699, 0.5015, 0.992], ["S", 0.6712, 0.5023, 0.1079], ["W", 0.0044, 0.336, 0.0498], ["S", 0.6726, 0.0028, 0.9941], ["S", 0.6711, 0.0023, 0.1089], ["O", 0.7953, 0.0744, 0.4963], ["O", 0.9198, 0.9654, 0.4458], ["O", 0.8012, 0.5052, 0.291], ["O", 0.86, 0.5873, 0.8734], ["O", 0.2714, 0.0718, 0.4948], ["O", 0.2074, 0.4709, 0.8011], ["Si", 0.6851, 0.7888, 0.2711], ["Si", 0.0893, 0.0758, 0.6294], ["Si", 0.4652, 0.0992, 0.6135], ["O", 0.8293, 0.7665, 0.3837], ["N", 0.6557, 0.7524, 0.6417], ["O", 0.5339, 0.6509, 0.2819], ["Si", 0.9553, 0.7354, 0.5169], ["O", 0.3353, 0.9668, 0.5868], ["O", 0.066, 0.784, 0.5605], ["Si", 0.83, 0.5594, 0.8137], ["N", 0.1481, 0.0493, 0.6847], ["O", 0.2636, 0.0037, 0.2114], ["O", 0.4706, 0.5448, 0.8179], ["Si", 0.6718, 0.9943, 0.3528], ["Si", 0.7124, 0.1299, 0.6702], ["O", 0.9917, 0.2428, 0.4349], ["Si", 0.3871, 0.0231, 0.8028], ["Si", 0.576, 0.8782, 0.6311], ["Si", 0.4897, 0.5902, 0.3378], ["Si", 0.905, 0.6774, 0.2798], ["O", 0.1032, 0.9783, 0.3864], ["O", 0.2621, 0.2649, 0.8259], ["N", 0.0252, 0.678, 0.3243], ["Si", 0.968, 0.8676, 0.4175], ["O", 0.0675, 0.7938, 0.7112], ["O", 0.2545, 0.5071, 0.6178], ["O", 0.0289, 0.0301, 0.2033], ["Si", 0.1922, 0.0412, 0.337], ["O", 0.9411, 0.18, 0.2656], ["O", 0.4432, 0.9116, 0.8131], ["O", 0.7122, 0.1066, 0.8136], ["O", 0.7358, 0.6369, 0.8022], ["O", 0.8746, 0.8624, 0.712], ["O", 0.6875, 0.8923, 0.3138], ["N", 0.518, 0.0235, 0.4932], ["O", 0.5897, 0.9771, 0.8956], ["Si", 0.8052, 0.8909, 0.6637], ["O", 0.4646, 0.7539, 0.4766], ["Si", 0.4294, 0.1145, 0.4735], ["Si", 0.7174, 0.6019, 0.3974], ["O", 0.2891, 0.9677, 0.3302], ["N", 0.0087, 0.764, 0.4545], ["Si", 0.0566, 0.1303, 0.2529], ["O", 0.2924, 0.4553, 0.8918], ["Si", 0.3094, 0.4296, 0.8328], ["N", 0.8161, 0.5212, 0.3958], ["Si", 0.4536, 0.8521, 0.5209], ["N", 0.9324, 0.3771, 0.3514], ["Si", 0.3135, 0.1081, 0.7082], ["Si", 0.3701, 0.3818, 0.7014], ["O", 0.2111, 0.2783, 0.2567], ["N", 0.1694, 0.5984, 0.7125], ["O", 0.093, 0.2556, 0.3425], ["O", 0.7501, 0.2325, 0.4352], ["O", 0.593, 0.5027, 0.5474], ["Si", 0.169, 0.0893, 0.8303], ["Si", 0.2642, 0.6356, 0.6557], ["O", 0.1634, 0.0521, 0.5813], ["Si", 0.8689, 0.3544, 0.7038], ["O", 0.0792, 0.0704, 0.882], ["O", 0.4239, 0.0941, 0.4127], ["O", 0.0695, 0.147, 0.51], ["N", 0.578, 0.0465, 0.6291], ["O", 0.6369, 0.8228, 0.8349], ["Si", 0.6151, 0.6867, 0.8004], ["O", 0.5203, 0.2397, 0.5796], ["Si", 0.9448, 0.1075, 0.4718], ["O", 0.8978, 0.5134, 0.6978], ["O", 0.6529, 0.5931, 0.4526], ["O", 0.5057, 0.5313, 0.7087], ["Si", 0.7129, 0.5949, 0.5084], ["O", 0.2296, 0.3883, 0.7137], ["Si", 0.205, 0.1455, 0.5317], ["Si", 0.9153, 0.3296, 0.4167], ["O", 0.9267, 0.9618, 0.6221], ["O", 0.8281, 0.1217, 0.3536], ["O", 0.981, 0.3497, 0.7431], ["Si", 0.6748, 0.0746, 0.4609], ["N", 0.4362, 0.7462, 0.6689], ["Si", 0.218, 0.8077, 0.576], ["N", 0.6348, 0.9506, 0.4137], ["N", 0.0406, 0.7667, 0.2377], ["N", 0.0713, 0.9952, 0.7834], ["O", 0.3725, 0.3552, 0.6424], ["Si", 0.922, 0.5763, 0.4483], ["Si", 0.0353, 0.6405, 0.7265], ["O", 0.9818, 0.6268, 0.7846], ["Si", 0.263, 0.3653, 0.6046], ["O", 0.3023, 0.211, 0.3401], ["Si", 0.1617, 0.7376, 0.2807], ["O", 0.419, 0.1383, 0.6639], ["O", 0.8076, 0.7491, 0.2776], ["O", 0.3584, 0.8297, 0.3968], ["O", 0.0005, 0.4841, 0.4434], ["O", 0.1441, 0.4853, 0.2327], ["O", 0.8553, 0.2761, 0.6507], ["Si", 0.8949, 0.5093, 0.3413], ["Si", 0.2434, 0.307, 0.3171], ["O", 0.3227, 0.9993, 0.7468], ["N", 0.7263, 0.9859, 0.6732], ["O", 0.6903, 0.8481, 0.2159], ["N", 0.7074, 0.2212, 0.7236], ["O", 0.8199, 0.7578, 0.5276], ["O", 0.5477, 0.0277, 0.3361], ["O", 0.1946, 0.7088, 0.6228], ["O", 0.3743, 0.2622, 0.7339], ["Si", 0.6808, 0.2245, 0.7858], ["Si", 0.9501, 0.246, 0.3224], ["Si", 0.4073, 0.981, 0.3703], ["O", 0.6048, 0.7539, 0.7481], ["Si", 0.4861, 0.3357, 0.5431], ["N", 0.0872, 0.0141, 0.2873], ["Si", 0.1026, 0.9418, 0.2312], ["Si", 0.599, 0.9511, 0.836], ["O", 0.4833, 0.6862, 0.3813], ["O", 0.3325, 0.4674, 0.3301], ["O", 0.5233, 0.1787, 0.803], ["O", 0.2803, 0.0308, 0.8424], ["Si", 0.0372, 0.9224, 0.7281], ["N", 0.8458, 0.5527, 0.5054], ["O", 0.534, 0.8438, 0.5696], ["O", 0.2839, 0.772, 0.5281], ["N", 0.3204, 0.3168, 0.5489], ["Si", 0.1498, 0.4534, 0.7448], ["O", 0.5933, 0.5355, 0.3568], ["Si", 0.4789, 0.7967, 0.4191], ["O", 0.7637, 0.3905, 0.8031], ["O", 0.11, 0.2324, 0.6189], ["O", 0.5114, 0.282, 0.488], ["Si", 0.5491, 0.6905, 0.6924], ["H", 0.3123, 0.0976, 0.1981], ["H", 0.7773, 0.8864, 0.1976], ["H", 0.1864, 0.4262, 0.2329], ["H", 0.221, 0.5787, 0.2409], ["H", 0.2208, 0.3715, 0.9078], ["H", 0.9861, 0.9897, 0.88], ["H", 0.5369, 0.8904, 0.9135], ["H", 0.9165, 0.5512, 0.8871]]}, "structure_after_r2scan": {"lattice_angstrom": [[10.97, 0.0, 0.0], [-5.485, 9.5, 0.0], [0.0, 0.0, 26.913]], "sites_fractional": [["W", 0.2073, 0.719, 0.0502], ["S", 0.8741, 0.3855, 0.9919], ["S", 0.875, 0.3868, 0.1085], ["W", 0.3746, 0.0525, 0.0498], ["S", 0.0412, 0.7185, 0.9913], ["S", 0.0409, 0.7196, 0.1079], ["W", 0.2078, 0.2195, 0.0495], ["S", 0.8739, 0.886, 0.9914], ["S", 0.8733, 0.8837, 0.1074], ["W", 0.3742, 0.5521, 0.0497], ["S", 0.0407, 0.2196, 0.9917], ["S", 0.0421, 0.2202, 0.1082], ["W", 0.5418, 0.8864, 0.0502], ["S", 0.2076, 0.5531, 0.9918], ["S", 0.2083, 0.5527, 0.1083], ["W", 0.5415, 0.3858, 0.0501], ["S", 0.2085, 0.0529, 0.9911], ["S", 0.2074, 0.0529, 0.1069], ["W", 0.7066, 0.7183, 0.0494], ["S", 0.3759, 0.3859, 0.9917], ["S", 0.3741, 0.3855, 0.1082], ["W", 0.8749, 0.0527, 0.0503], ["S", 0.5403, 0.7191, 0.9913], ["S", 0.5405, 0.7183, 0.1079], ["W", 0.7079, 0.2193, 0.0506], ["S", 0.3739, 0.8853, 0.9921], ["S", 0.3745, 0.8861, 0.1084], ["W", 0.8744, 0.5526, 0.0499], ["S", 0.5419, 0.2191, 0.9918], ["S", 0.5403, 0.2187, 0.1086], ["W", 0.0412, 0.8858, 0.0492], ["S", 0.7074, 0.5517, 0.9915], ["S", 0.7079, 0.553, 0.1082], ["W", 0.0415, 0.3866, 0.0501], ["S", 0.7098, 0.0542, 0.9927], ["S", 0.7082, 0.0525, 0.1089], ["O", 0.7921, 0.0725, 0.4956], ["O", 0.9144, 0.9578, 0.4477], ["O", 0.7997, 0.5009, 0.2898], ["O", 0.858, 0.57, 0.8718], ["O", 0.2668, 0.0637, 0.4925], ["O", 0.2091, 0.4566, 0.7974], ["Si", 0.6818, 0.7856, 0.2705], ["Si", 0.0726, 0.0462, 0.6254], ["Si", 0.4569, 0.0971, 0.6147], ["O", 0.8282, 0.7636, 0.3837], ["N", 0.6631, 0.6849, 0.6594], ["O", 0.528, 0.6494, 0.2803], ["Si", 0.945, 0.7232, 0.5181], ["O", 0.3198, 0.9625, 0.5915], ["O", 0.0524, 0.7614, 0.563], ["Si", 0.82, 0.5394, 0.8129], ["N", 0.1421, 0.0235, 0.6795], ["O", 0.2606, 0.9994, 0.2139], ["O", 0.4641, 0.5302, 0.8263], ["Si", 0.6671, 0.9892, 0.3517], ["Si", 0.705, 0.1029, 0.6708], ["O", 0.9828, 0.2349, 0.4317], ["Si", 0.3772, 0.0008, 0.8001], ["Si", 0.5473, 0.8735, 0.6289], ["Si", 0.4861, 0.5886, 0.3365], ["Si", 0.9014, 0.6733, 0.2788], ["O", 0.1003, 0.9748, 0.388], ["O", 0.2552, 0.2479, 0.8263], ["N", 0.0229, 0.6759, 0.3231], ["Si", 0.9648, 0.8623, 0.4188], ["O", 0.0473, 0.7657, 0.7071], ["O", 0.2362, 0.4825, 0.6166], ["O", 0.026, 0.027, 0.2036], ["Si", 0.1864, 0.0372, 0.3379], ["O", 0.9404, 0.1822, 0.2639], ["O", 0.4344, 0.8912, 0.8118], ["O", 0.7012, 0.0887, 0.8165], ["O", 0.7248, 0.6173, 0.8033], ["O", 0.8703, 0.8636, 0.7172], ["O", 0.6883, 0.8856, 0.3152], ["N", 0.5146, 0.0207, 0.4926], ["O", 0.5703, 0.9591, 0.8973], ["Si", 0.7897, 0.8558, 0.6653], ["O", 0.4583, 0.7498, 0.4759], ["Si", 0.4256, 0.1097, 0.4715], ["Si", 0.7138, 0.5994, 0.3965], ["O", 0.283, 0.9641, 0.3301], ["N", 0.0021, 0.7566, 0.4561], ["Si", 0.0542, 0.1276, 0.2531], ["O", 0.2594, 0.4286, 0.8914], ["Si", 0.2991, 0.4122, 0.8344], ["N", 0.8121, 0.5177, 0.395], ["Si", 0.4466, 0.8496, 0.5185], ["N", 0.9317, 0.3771, 0.3509], ["Si", 0.3047, 0.0919, 0.7068], ["Si", 0.3308, 0.3516, 0.7042], ["O", 0.2088, 0.2738, 0.2566], ["N", 0.159, 0.5752, 0.7097], ["O", 0.0879, 0.2512, 0.3416], ["O", 0.7445, 0.2299, 0.4342], ["O", 0.5816, 0.4948, 0.5462], ["Si", 0.1644, 0.0742, 0.8293], ["Si", 0.2546, 0.6132, 0.6533], ["O", 0.1319, 0.0229, 0.5734], ["Si", 0.8569, 0.3281, 0.7054], ["O", 0.0654, 0.0502, 0.878], ["O", 0.4244, 0.092, 0.4111], ["O", 0.0729, 0.1558, 0.5058], ["N", 0.5646, 0.0382, 0.6312], ["O", 0.6299, 0.8077, 0.8389], ["Si", 0.6054, 0.6692, 0.8055], ["O", 0.5196, 0.2333, 0.579], ["Si", 0.9403, 0.1041, 0.47], ["O", 0.8841, 0.4852, 0.6951], ["O", 0.6458, 0.5874, 0.4514], ["O", 0.4346, 0.5086, 0.7211], ["Si", 0.7034, 0.586, 0.5073], ["O", 0.175, 0.3301, 0.7118], ["Si", 0.1955, 0.1337, 0.5285], ["Si", 0.9098, 0.3259, 0.4155], ["O", 0.9099, 0.9261, 0.6233], ["O", 0.8196, 0.1218, 0.3507], ["O", 0.9647, 0.3391, 0.7494], ["Si", 0.6721, 0.0726, 0.4597], ["N", 0.4353, 0.7214, 0.6637], ["Si", 0.2107, 0.8022, 0.5766], ["N", 0.6312, 0.9479, 0.413], ["N", 0.0361, 0.7625, 0.2365], ["N", 0.0754, 0.9759, 0.7802], ["O", 0.3611, 0.3464, 0.6459], ["Si", 0.915, 0.569, 0.4482], ["Si", 0.0201, 0.6141, 0.7236], ["O", 0.9688, 0.6052, 0.7816], ["Si", 0.2504, 0.3424, 0.6051], ["O", 0.2963, 0.207, 0.3409], ["Si", 0.1561, 0.7313, 0.2784], ["O", 0.4234, 0.1461, 0.6656], ["O", 0.8016, 0.7418, 0.2762], ["O", 0.3533, 0.8266, 0.3969], ["O", 0.9951, 0.4785, 0.4436], ["O", 0.1168, 0.4861, 0.2473], ["O", 0.8541, 0.2447, 0.6543], ["Si", 0.8932, 0.5081, 0.3407], ["Si", 0.2396, 0.3037, 0.3168], ["O", 0.3133, 0.9777, 0.7435], ["N", 0.7014, 0.9455, 0.6647], ["O", 0.6916, 0.852, 0.2163], ["N", 0.6976, 0.1906, 0.7245], ["O", 0.8105, 0.7472, 0.5285], ["O", 0.5401, 0.0169, 0.3339], ["O", 0.2009, 0.7021, 0.6217], ["O", 0.3488, 0.2383, 0.7358], ["Si", 0.67, 0.2029, 0.7865], ["Si", 0.9468, 0.2453, 0.3213], ["Si", 0.4025, 0.976, 0.3688], ["O", 0.5946, 0.7364, 0.7527], ["Si", 0.4811, 0.3269, 0.5426], ["N", 0.0808, 0.009, 0.288], ["Si", 0.0986, 0.9383, 0.232], ["Si", 0.5872, 0.9326, 0.8387], ["O", 0.4788, 0.6836, 0.3802], ["O", 0.3292, 0.4641, 0.3297], ["O", 0.5106, 0.1576, 0.8008], ["O", 0.2692, 0.0079, 0.8397], ["Si", 0.0328, 0.9024, 0.7242], ["N", 0.8344, 0.5419, 0.5047], ["O", 0.5199, 0.834, 0.5692], ["O", 0.2787, 0.7776, 0.527], ["N", 0.3133, 0.2979, 0.5513], ["Si", 0.1341, 0.4289, 0.744], ["O", 0.592, 0.5362, 0.355], ["Si", 0.4748, 0.7937, 0.4181], ["O", 0.7502, 0.3702, 0.8017], ["O", 0.098, 0.2055, 0.6176], ["O", 0.5059, 0.276, 0.4873], ["Si", 0.5336, 0.6645, 0.6988], ["H", 0.3222, 0.0997, 0.2124], ["H", 0.7804, 0.8933, 0.199], ["H", 0.0845, 0.404, 0.2263], ["H", 0.2182, 0.5325, 0.2457], ["H", 0.1845, 0.3419, 0.9049], ["H", 0.987, 0.9562, 0.8815], ["H", 0.5206, 0.874, 0.9164], ["H", 0.9245, 0.5446, 0.8841]]}, "definitions": "The barrier for holes is the channel's valence edge less the insulator's, and that for electrons is the insulator's conduction edge less the channel's. By our own rule, the glass's valence edge passes over one filled level for every 20 anions, which in oxides usually puts it 0.2 to 0.7 eV under the highest, and with nitrogen can put it further. Its conduction edge passes over up to as many empty levels that are spread over fewer than ten atoms.", "run_times": ["r²SCAN and HSE06 on the channel in our DFT code, 2 runs (3 to 12 atoms): 22 to 28 s each on 16 vCPUs (AMD EPYC, Intel Xeon).", "melt, quench and vibrations of the glass with PET-MAD, 6 runs (121 atoms): 1,526 to 1,768 s each on 4 vCPUs (Intel Xeon).", "r²SCAN relaxation of the glass in our DFT code, 6 runs (121 atoms): 119 to 493 s each on 16 vCPUs (AMD EPYC, Intel Xeon).", "levels of the glass in our DFT code, once with HSE06 and twice with dielectric-dependent PBE0, 6 runs (121 atoms): 172 to 542 s each on 16 vCPUs (AMD EPYC, Intel Xeon).", "melt and quench of the film with PET-MAD, 16 runs (144 atoms): 1,155 to 2,619 s each on 4 vCPUs (AMD EPYC, Intel Xeon).", "relaxation of the sheet on the film with PET-MAD and D3, 16 runs (180 atoms): 574 to 1,350 s each on 4 vCPUs (AMD EPYC).", "r²SCAN+rVV10 relaxation of the stack in our DFT code, 16 runs (180 atoms): 76 to 167 s each on 16 vCPUs (AMD EPYC)."]}